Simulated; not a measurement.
{"formula": "K2LiTiBr6", "space_group": "P2_1/c", "property": "electric field gradients and quadrupole couplings", "method": {"name": "r²SCAN+U+rVV10 (U = 1.4 eV on Ti)", "program": "dft", "known_error": "In our tests on 74 crystals, none a known magnet or with a U, 83 quadrupole couplings lay typically 10% from the measured ones, but small ones can be far off, and in four salts with nearly degenerate d orbitals Fe's Mössbauer splittings were mostly 1.6 to 3 times too large."}, "notes": ["The gradients are for atoms at rest. Vzz is the tensor's principal value of largest size. A coupling is the size of eQVzz/h, for the isotope's tabulated quadrupole moment Q (Stone, IAEA, INDC(NDS)-0833, 2021). A site's number counts its element's sites in the structure's order.", "The gradients are those of the magnetic state, whose order, uneven filling of the orbitals or slight distortion can give a site a gradient or an asymmetry that the structure's symmetry forbids. Where it makes a site's atoms differ, the largest is given. An NQR line leaves out the hyperfine field of that order, which would split it.", "The remaining notes are on the crystal's structure and ground state.", "In our tests on five chlorides and bromides, the gap in r²SCAN with a U was up to 1.5 eV too narrow.", "r²SCAN+U+rVV10 can choose the wrong magnetic order, or give one to a crystal that really has none.", "A U can give moments to a compound with one d electron that really has none, as it does the metal SrVO₃, and VO₂, whose ions really pair."], "caution": "The crystal's structure or ground state is in some doubt; see the notes after the results.", "structure": {"cell": {"a": 7.21, "b": 7.491, "c": 12.652, "beta": 124.82}, "sites": [["K", "4e", 0.2277, 0.069, 0.7517], ["Li", "2a", 0, 0, 0], ["Ti", "2d", 0.5, 0, 0.5], ["Br", "4e", 0.1681, 0.1938, 0.4623], ["Br", "4e", 0.2697, 0.7077, 0.4645], ["Br", "4e", 0.3337, 0.0042, 0.2572]], "relaxed_in": "r²SCAN+U+rVV10 (U = 1.4 eV on Ti)", "starting_structure": "a calculated one from the Alexandria database"}, "values": {"sites": {"K": {"Vzz_1e21_V_per_m2": 0.56, "asymmetry": 0.77, "isotope": "39K", "quadrupole_coupling_size_MHz": 0.815, "highest_NQR_line_MHz": 0.446}, "Li": {"Vzz_1e21_V_per_m2": -0.019, "asymmetry": 0.3, "isotope": "7Li", "quadrupole_coupling_size_MHz": 0.019, "highest_NQR_line_MHz": 0.01}, "Ti": {"Vzz_1e21_V_per_m2": 8.44, "asymmetry": 0.15, "isotope": "49Ti", "quadrupole_coupling_size_MHz": 50.4, "highest_NQR_line_MHz": 10.8}, "Br1": {"Vzz_1e21_V_per_m2": 17.7, "asymmetry": 0.18, "Vzz_axis": "towards a neighbouring Ti", "isotope": "79Br", "quadrupole_coupling_size_MHz": 132, "highest_NQR_line_MHz": 66.5}, "Br2": {"Vzz_1e21_V_per_m2": 18.2, "asymmetry": 0.12, "Vzz_axis": "towards a neighbouring Ti", "isotope": "79Br", "quadrupole_coupling_size_MHz": 136, "highest_NQR_line_MHz": 68.3}, "Br3": {"Vzz_1e21_V_per_m2": 18.3, "asymmetry": 0.19, "Vzz_axis": "towards a neighbouring Ti", "isotope": "79Br", "quadrupole_coupling_size_MHz": 137, "highest_NQR_line_MHz": 68.8}}}, "ground_state": {"method": "r²SCAN+U+rVV10", "program": "dft", "energy_above_hull_meV_per_atom": 0, "magnetic_order": "ferromagnetic", "kind_of_order_is_decided_in_this_method": false}, "notes_on_the_results": {"notes": ["By Löwdin's projections, Br1's p orbital along the axis of Vzz holds 1.76 electrons, and the two across it 1.92 each on average; Br2's p orbital along the axis of Vzz holds 1.77 electrons, and the two across it 1.93 each on average; Br3's p orbital along the axis of Vzz holds 1.76 electrons, and the two across it 1.92 each on average. These counts move charge from anions to cations, so they compare only between sites with like neighbours, and to about 0.03 electron. In our tests an imbalance of under 0.2 electron followed the gradient poorly.", "The remaining notes are on the crystal's structure and ground state.", "The magnetic order is undecided, since the lowest states are too close to rank with confidence. The spins lie 7.2 Å or more apart and hardly couple, so they would be paramagnetic at all but the lowest temperatures.", "The gap depends on the order: in r²SCAN+U+rVV10 and on the same k-points, another state, with opposed spins and no net moment, has a gap that is 0.07 eV wider.", "The electrons with a U may settle in several states, and this is the lowest that a search found in this cell."]}, "run_times": {"this_property": ["r²SCAN+U+rVV10 single point with electric field gradients (20 atoms, 96 k-points, spin-polarised): 80 s on 16 vCPUs (Intel Xeon).", "r²SCAN+U+rVV10 single point (20 atoms, 96 k-points, spin-polarised): 95 s on 16 vCPUs (Intel Xeon).", "Together these used 47 vCPU-minutes."]}}